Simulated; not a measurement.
{"series": "W through openings in monolayer 1H-MoS₂", "what_changes": "the opening", "about": "These values are gathered from the members' own records, and the series may have further members that aren't given here. A pair of members is compared in the methods that have both. The methods disagree on it if two put it in opposite orders, each by more than any stated margin, and it's otherwise too close to tell if one is within that margin. Signs are counted likewise. A percentage is null where the mean size is within the margin. Agreement between methods doesn't show that they're right.", "quantities": [{"quantity": "the barrier for one neutral atom to pass through, from where it lands on the upper face (0 where it falls into the opening; a low one can hide a deep trap, as it leaves out the energy to get away), in eV", "methods_and_checks": ["Plane-wave PAW DFT in our DFT code, on a neutral, free-standing sheet. r²SCAN+rVV10 (in TaS₂ and NbS₂, rev-vdW-DF2) relaxed the minima and paths, which the learned potential PET-MAD-S 1.6 proposed, and the other functionals are single points at its structures. The barriers are unchecked, as we found no measured one for a metal's passage through a known opening. Against related measurements, mostly on supported sheets or bulk crystals, r²SCAN+rVV10 missed two of our marks. Taking a top under the free atom's energy plus 0.3 eV as passable, it gave 4 of 5 reported outcomes (3 of them inferred with DFT's help), but not the only one that was blocked, Au at bilayer silica. For K on graphene it gave a binding 46% (0.46 eV) stronger, and a height just over 7% lower, than those on graphite, against marks of 25% and 7%. It met our marks on 6 bond lengths in graphene's holes (1.2% off on average; 4 are EXAFS fits of N-doped carbon powders) and on adatoms' sites and magnetism (5 of 6 right, but not Co's site). The search can miss a lower path or minimum. A second one, with other random starts and twice the effort, moved 5 of 58 random cases' barriers by over 0.1 eV: one down by 0.4 eV (53%), and four up by 8 to 14%. Another learned potential led DFT to a barrier over 0.1 eV lower in 2 of 27 (by 4 to 5%), and to such a deeper minimum in 1 of 28 (by 7% of its binding). Cells about twice as large moved 10 barriers by 0.05 eV on average (1.5% of their mean, but 45% of the smallest), and their binding energies by up to 7%, though the cases that depend most on the k-mesh weren't among them. In 4 cases VASP, on the same structures, differed by up to 0.02 eV in the barrier (at most 8%) and up to 0.13 eV in the binding energy (29% of that one)."], "members": [{"member": "Nb in place of one Mo", "note": "A trap lies on the path, out of which the atom has to climb about 3.4 eV in r²SCAN+rVV10, more than the barrier from above. In r²SCAN+rVV10 the cell's moment is 5 μB at the upper landing and 1 at the top, so the barrier assumes that the spin changes freely on the way. The path crosses the sheet about 3.6 Å from the defect's middle, and so beside the opening.", "r²SCAN+rVV10": 1.57, "HSE06+rVV10": 1.28, "rev-vdW-DF2": 1.31, "RPBE": 1.72}, {"member": "O in place of both S atoms of one column", "r²SCAN+rVV10": 3.66, "HSE06+rVV10": 3.39, "rev-vdW-DF2": 3.55, "RPBE": 3.54}, {"member": "O in place of one S of the upper face", "note": "A trap lies on the path, out of which the atom has to climb about 3.7 eV in r²SCAN+rVV10, more than the barrier from above. In r²SCAN+rVV10 the cell's moment is 4 μB at the upper landing and 0 at the top, so the barrier assumes that the spin changes freely on the way. At the landing from below the guest has pulled one of the sheet's atoms from its place, so the opening has changed.", "r²SCAN+rVV10": 1.78, "HSE06+rVV10": 1.33, "rev-vdW-DF2": 1.48, "RPBE": 1.68}, {"member": "Re in place of one Mo", "note": "A trap lies on the path, out of which the atom has to climb about 3.2 eV in r²SCAN+rVV10, more than the barrier from above.", "r²SCAN+rVV10": 2.68, "HSE06+rVV10": 2.41, "rev-vdW-DF2": 2.57, "RPBE": 2.6}, {"member": "a 21.8° tilt boundary of pentagons and heptagons, with Mo–Mo bonds", "note": "A trap lies on the path, out of which the atom has to climb about 0.7 eV in r²SCAN+rVV10, more than the barrier from above. In r²SCAN+rVV10 the opening holds the atom 4.7 eV more tightly than the perfect sheet does, so getting away costs more than passing.", "r²SCAN+rVV10": 0.45, "HSE06+rVV10": 0.39, "rev-vdW-DF2": 0.41, "RPBE": 0.5}, {"member": "a 21.8° tilt boundary of pentagons and heptagons, with S–S bonds", "note": "From above the atom relaxes as far as it does from below, so no barrier was found on the way in. What holds it back is the depth of its minimum. In r²SCAN+rVV10 the opening holds the atom 7.2 eV more tightly than the perfect sheet does, so getting away costs more than passing.", "r²SCAN+rVV10": 0.0}, {"member": "no defect", "note": "A trap lies on the path, out of which the atom has to climb about 4.0 eV in r²SCAN+rVV10, more than the barrier from above. In r²SCAN+rVV10 the cell's moment is 6 μB at the upper landing and 0 at the top, so the barrier assumes that the spin changes freely on the way.", "r²SCAN+rVV10": 1.58, "HSE06+rVV10": 1.1, "rev-vdW-DF2": 1.14, "RPBE": 1.59}, {"member": "one Mo vacancy", "note": "From above the atom relaxes as far as it does from below, so no barrier was found on the way in. What holds it back is the depth of its minimum. In r²SCAN+rVV10 the opening holds the atom 13.8 eV more tightly than the perfect sheet does, so getting away costs more than passing.", "r²SCAN+rVV10": 0.0}, {"member": "one S vacancy in the upper face", "note": "On the way from below the atom meets a trap, out of which it has to climb about 4.1 eV in r²SCAN+rVV10, more than the barrier from that side. In r²SCAN+rVV10 the cell's moment is 2 μB at the upper landing and 0 at the top, so the barrier assumes that the spin changes freely on the way.", "r²SCAN+rVV10": 3.1, "HSE06+rVV10": 2.84, "rev-vdW-DF2": 2.95, "RPBE": 3.22}, {"member": "two S vacancies, one in each face and as close as they can be", "note": "In r²SCAN+rVV10 the opening holds the atom 3.2 eV more tightly than the perfect sheet does, so getting away costs more than passing.", "r²SCAN+rVV10": 2.85, "HSE06+rVV10": 2.77, "rev-vdW-DF2": 2.83, "RPBE": 3.02}, {"member": "two neighbouring S vacancies in the upper face", "note": "On the way from below the atom meets a trap, out of which it has to climb about 2.0 eV in r²SCAN+rVV10, more than the barrier from that side. A negative barrier means that those single points put the top's structure under the landing's, so that they show no barrier at that structure. In r²SCAN+rVV10 the cell's moment is 0 μB at the upper landing and 2 at the top, so the barrier assumes that the spin changes freely on the way. In r²SCAN+rVV10 the opening holds the atom 3.7 eV more tightly than the perfect sheet does, so getting away costs more than passing.", "r²SCAN+rVV10": 2.9, "HSE06+rVV10": 3.04, "rev-vdW-DF2": 2.94, "RPBE": 2.89}, {"member": "a vacancy of one Mo and three of its S neighbours (cut from the upper face)", "note": "In r²SCAN+rVV10 the opening holds the atom 7.1 eV more tightly than the perfect sheet does, so getting away costs more than passing.", "r²SCAN+rVV10": 0.12, "HSE06+rVV10": 0.19, "rev-vdW-DF2": 0.09, "RPBE": 0.12}, {"member": "two neighbouring empty S columns", "note": "In r²SCAN+rVV10 the opening holds the atom 4.6 eV more tightly than the perfect sheet does, so getting away costs more than passing.", "r²SCAN+rVV10": 1.74, "HSE06+rVV10": 1.67, "rev-vdW-DF2": 1.71, "RPBE": 1.87}, {"member": "three empty S columns about one ring", "note": "In r²SCAN+rVV10 the opening holds the atom 5.2 eV more tightly than the perfect sheet does, so getting away costs more than passing. The finer k-mesh moved r²SCAN+rVV10's barrier from 2.06 to 2.32 eV, so it probably depends on the cell's size too.", "r²SCAN+rVV10": 2.32, "HSE06+rVV10": 2.34, "rev-vdW-DF2": 2.1, "RPBE": 2.46}]}, {"quantity": "the atom's binding energy in the deepest minimum that was found at the opening with the sheet's atoms in their places, from the free atom (positive where it binds), in eV", "methods_and_checks": ["Plane-wave PAW DFT in our DFT code, on a neutral, free-standing sheet. r²SCAN+rVV10 (in TaS₂ and NbS₂, rev-vdW-DF2) relaxed the minima and paths, which the learned potential PET-MAD-S 1.6 proposed, and the other functionals are single points at its structures. The barriers are unchecked, as we found no measured one for a metal's passage through a known opening. Against related measurements, mostly on supported sheets or bulk crystals, r²SCAN+rVV10 missed two of our marks. Taking a top under the free atom's energy plus 0.3 eV as passable, it gave 4 of 5 reported outcomes (3 of them inferred with DFT's help), but not the only one that was blocked, Au at bilayer silica. For K on graphene it gave a binding 46% (0.46 eV) stronger, and a height just over 7% lower, than those on graphite, against marks of 25% and 7%. It met our marks on 6 bond lengths in graphene's holes (1.2% off on average; 4 are EXAFS fits of N-doped carbon powders) and on adatoms' sites and magnetism (5 of 6 right, but not Co's site). The search can miss a lower path or minimum. A second one, with other random starts and twice the effort, moved 5 of 58 random cases' barriers by over 0.1 eV: one down by 0.4 eV (53%), and four up by 8 to 14%. Another learned potential led DFT to a barrier over 0.1 eV lower in 2 of 27 (by 4 to 5%), and to such a deeper minimum in 1 of 28 (by 7% of its binding). Cells about twice as large moved 10 barriers by 0.05 eV on average (1.5% of their mean, but 45% of the smallest), and their binding energies by up to 7%, though the cases that depend most on the k-mesh weren't among them. In 4 cases VASP, on the same structures, differed by up to 0.02 eV in the barrier (at most 8%) and up to 0.13 eV in the binding energy (29% of that one)."], "members": [{"member": "Nb in place of one Mo", "note": "In r²SCAN+rVV10 a minimum with an atom of the sheet out of its place lies 0.77 eV deeper. The path crosses the sheet about 3.6 Å from the defect's middle, and so beside the opening.", "r²SCAN+rVV10": 4.13, "HSE06+rVV10": 4.27, "rev-vdW-DF2": 4.61, "RPBE": 3.48}, {"member": "O in place of both S atoms of one column", "note": "In r²SCAN+rVV10 a minimum with an atom of the sheet out of its place lies 0.08 eV deeper.", "r²SCAN+rVV10": 4.7, "HSE06+rVV10": 4.87, "rev-vdW-DF2": 5.14, "RPBE": 3.88}, {"member": "O in place of one S of the upper face", "note": "In r²SCAN+rVV10 a minimum with an atom of the sheet out of its place lies 0.82 eV deeper. At the landing from below the guest has pulled one of the sheet's atoms from its place, so the opening has changed.", "r²SCAN+rVV10": 4.33, "HSE06+rVV10": 4.46, "rev-vdW-DF2": 4.79, "RPBE": 3.58}, {"member": "Re in place of one Mo", "note": "In r²SCAN+rVV10 a minimum with an atom of the sheet out of its place lies 0.54 eV deeper.", "r²SCAN+rVV10": 4.63, "HSE06+rVV10": 4.64, "rev-vdW-DF2": 5.09, "RPBE": 3.96}, {"member": "a 21.8° tilt boundary of pentagons and heptagons, with Mo–Mo bonds", "r²SCAN+rVV10": 6.57, "HSE06+rVV10": 7.36, "rev-vdW-DF2": 6.87, "RPBE": 5.53}, {"member": "a 21.8° tilt boundary of pentagons and heptagons, with S–S bonds", "r²SCAN+rVV10": 9.15, "HSE06+rVV10": 9.88, "rev-vdW-DF2": 9.51, "RPBE": 8.04}, {"member": "no defect", "note": "In r²SCAN+rVV10 a minimum with an atom of the sheet out of its place lies 0.89 eV deeper.", "r²SCAN+rVV10": 3.47, "HSE06+rVV10": 3.54, "rev-vdW-DF2": 3.98, "RPBE": 2.83}, {"member": "one Mo vacancy", "r²SCAN+rVV10": 15.7, "HSE06+rVV10": 16.6, "rev-vdW-DF2": 15.73, "RPBE": 14.47}, {"member": "one S vacancy in the upper face", "note": "In r²SCAN+rVV10 a minimum with an atom of the sheet out of its place lies 1.1 eV deeper.", "r²SCAN+rVV10": 4.7, "HSE06+rVV10": 4.92, "rev-vdW-DF2": 5.12, "RPBE": 3.96}, {"member": "two S vacancies, one in each face and as close as they can be", "r²SCAN+rVV10": 5.13, "HSE06+rVV10": 5.42, "rev-vdW-DF2": 5.72, "RPBE": 4.43}, {"member": "two neighbouring S vacancies in the upper face", "note": "In r²SCAN+rVV10 a minimum with an atom of the sheet out of its place lies 0.61 eV deeper.", "r²SCAN+rVV10": 5.67, "HSE06+rVV10": 5.81, "rev-vdW-DF2": 6.21, "RPBE": 5.01}, {"member": "a vacancy of one Mo and three of its S neighbours (cut from the upper face)", "r²SCAN+rVV10": 9.04, "HSE06+rVV10": 9.09, "rev-vdW-DF2": 9.56, "RPBE": 8.49}, {"member": "two neighbouring empty S columns", "note": "In its deepest minimum the guest has taken the site of one Mo, which it has pushed 2.2 Å away. That minimum still counts, as that atom keeps at least half of its bonds.", "r²SCAN+rVV10": 6.55, "HSE06+rVV10": 6.85, "rev-vdW-DF2": 6.93, "RPBE": 5.79}, {"member": "three empty S columns about one ring", "note": "In r²SCAN+rVV10 a minimum with an atom of the sheet out of its place lies 0.23 eV deeper. The finer k-mesh moved r²SCAN+rVV10's barrier from 2.06 to 2.32 eV, so it probably depends on the cell's size too.", "r²SCAN+rVV10": 7.13, "HSE06+rVV10": 7.11, "rev-vdW-DF2": 7.9, "RPBE": 6.57}]}]}